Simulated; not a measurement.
{"formula": "SrMgZn2Al2", "space_group": "P-3m1", "property": "relaxed structure and formation energy", "method": {"name": "r²SCAN", "program": "dft", "known_error": "On alloys and other crystals with few anions or none in our tests, it missed measured formation enthalpies by 0.05 eV per atom and volumes by 1.5% on average. Its competing phases and elements may have used any of our builds. Put on one zero, their energies agreed within 0.13 meV per atom in nine of ten, but about one magnetic run in fifty ended in another state."}, "notes": ["A learned potential took the relaxation's first steps, and DFT finished it. No distortion of lower symmetry was looked for, except any that an order of spins or orbitals brings, so the crystal may be unstable against one.", "The hull is built from a list of measured and predicted phases of these elements, in the same method. Most of those were relaxed by a learned potential and then loosely by DFT, which in a few left the potential's cell as it was.", "The states at the Fermi level are averaged over about 0.1 eV.", "Our list of phases has no other structure of this formula, so none was compared."], "values": {"formation_energy_eV_per_atom": -0.212, "energy_above_hull_meV_per_atom": 62, "cohesive_energy_eV_per_atom": 2.48, "band_gap_eV": 0.0, "states_at_fermi_level_per_eV_per_atom": 0.35, "unenhanced_sommerfeld_coefficient_mJ_per_K2_per_mol_of_atoms": 0.82, "density_g_per_cm3": 3.85, "volume_Å3_per_atom": 21.3, "magnetic_order": "none", "dimensions_of_bonding": 3, "is_polar": false, "nearest_neighbours_Å": {"Zn–Al": 2.56, "Mg–Al": 2.96, "Sr–Zn": 3.42}, "neighbours": {"Sr": "6 Zn at 3.42 Å, 6 Al at 3.42 Å and 2 Mg at 3.75 Å", "Mg": "6 Al at 2.96 Å, 6 Zn at 2.96 Å and 2 Sr at 3.75 Å", "Zn": "4 Al (3 at 2.56 and 1 at 2.95 Å), 3 Mg at 2.96 Å and 3 Sr at 3.42 Å", "Al": "4 Zn (3 at 2.56 and 1 at 2.95 Å), 3 Mg at 2.96 Å and 3 Sr at 3.42 Å"}, "shortest_distances_of_other_pairs_Å": {"Al–Al": 3.91, "Zn–Zn": 3.91}, "lowest_mixture_of_other_formulas": [{"formula": "SrZn2Al2", "space_group": "I4/mmm", "share_of_atoms": 0.833, "formation_energy_eV_per_atom": -0.329, "structure_is_by_analogy": true}, {"formula": "Mg", "share_of_atoms": 0.167}], "energy_above_that_mixture_meV_per_atom": 62}, "structure": {"cell": {"a": 4.438, "c": 7.491}, "sites": [["Sr", "1a", 0, 0, 0], ["Mg", "1b", 0, 0, 0.5], ["Zn", "2d", "1/3", "2/3", 0.3029], ["Al", "2d", "1/3", "2/3", 0.697]], "relaxed_in": "r²SCAN", "before_relaxation": {"source": "a calculated one from the Alexandria database", "space_group": "P-3m1", "cell": {"a": 4.482, "c": 7.49}, "sites": [["Sr", "1a", 0, 0, 0], ["Mg", "1b", 0, 0, 0.5], ["Zn", "2d", "1/3", "2/3", 0.3005], ["Al", "2d", "1/3", "2/3", 0.7]]}}, "notes_on_the_results": {"notes": ["The formation energy is relative to fcc Sr (ferromagnetic in r²SCAN, unlike the real metal; the moments lower that metal by about 8 meV per Sr atom), hcp Mg, hcp Zn and fcc Al.", "No lower state came from starting with parallel spins."]}, "run_times": {"relaxation_and_ground_state": ["The learned potential PET-MAD, first guess at the structure, which DFT may not use (6 atoms): 10 s on 4 vCPUs (AMD EPYC).", "r²SCAN single point, 5 runs (6 atoms): from 6 s (288 k-points, light settings) to 11 s (847 k-points) on 4 vCPUs (AMD EPYC), summing to 43 s.", "r²SCAN relaxation (6 atoms, 375 k-points, 5 steps): 14 s on 4 vCPUs (AMD EPYC).", "r²SCAN relaxation (6 atoms, 847 k-points, 5 steps): 8 s on 16 vCPUs (AMD EPYC).", "r²SCAN single point with band energies (6 atoms, 450 k-points, bands at 202 k-points): 13 s on 4 vCPUs (AMD EPYC).", "Together these used 7.5 vCPU-minutes."]}}